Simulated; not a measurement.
{"formula": "K4OsO4", "space_group": "C2/m", "property": "refractive index and optical absorption", "method": {"name": "r²SCAN by independent particles, moved to HSE06's gap, without excitons, local fields, phonons or spin–orbit coupling", "program": "dft", "known_error": "We have no test on magnets, and in our tests on 54 other crystals with direct gaps over 1.2 eV, it missed the refractive index measured below the gap by 3% on average."}, "notes": ["Spin–orbit coupling, which is left out, may change the gap and this spectrum.", "The onsets share the error of HSE06's gap. In our one test on a magnet of a 4d or 5d metal HSE06's gap was about 2 eV wider than the measured one, and in 44 magnetic insulators of 3d metals it missed by 0.7 eV on average.", "The remaining notes are on the crystal's structure and ground state.", "The magnetic orders were compared without spin–orbit coupling, which is strong on Os, and can change which is lowest.", "r²SCAN can choose the wrong magnetic order, or give one to a crystal that really has none."], "caution": "Some of these results are doubtful; see the notes after them.", "structure": {"cell": {"a": 9.222, "b": 6.278, "c": 6.153, "beta": 106.29}, "sites": [["K", "4i", 0.1922, 0, 0.5836], ["K", "4i", 0.3774, 0, 0.1359], ["Os", "2a", 0, 0, 0], ["O", "8j", 0.1077, 0.2128, 0.199]], "relaxed_in": "r²SCAN", "starting_structure": "a calculated one, made by putting other elements into a structure from the Materials Project or the Crystallography Open Database and relaxing it with the learned potential PET-OMat"}, "values": {"refractive_index_at_long_wavelengths": 1.85, "electronic_permittivity": 3.42, "refractive_index_at_589_nm": 1.92, "refractive_index_at_589_nm_by_polarisation": {"at 26° from a": 1.77, "at 32° from b": 1.99, "at 52° from c": 2.0}, "birefringence_at_long_wavelengths": 0.203, "birefringence_at_589_nm": 0.234, "abbe_number": null, "onset_of_direct_absorption_at_1_per_μm_eV": 2.24, "onset_above_band_gap_eV": 0.1, "onset_of_direct_absorption_at_10_per_μm_eV": 4.42, "direct_absorption_at_589_nm_per_μm": 0, "efficiency_of_an_ideal_solar_cell_0.5_μm_thick_by_direct_absorption_percent": 4.9}, "ground_state": {"method": "r²SCAN", "program": "dft", "energy_above_hull_meV_per_atom": 11, "magnetic_order": "antiferromagnetic"}, "notes_on_the_results": {"notes": ["Every transition is moved up by 1.22 eV, which makes the least direct gap 2.17 eV, as in HSE06. The band gap in HSE06 is 2.14 eV, and without phonons nothing is absorbed between the two.", "The transition across r²SCAN's least direct gap is forbidden or nearly so: its Kane energy 2|p|²/m is under 0.01 eV. No transition at that point up to 3.0 eV higher has a mean Kane energy of 1 eV.", "Some polarisation reaches 1 per μm at 2.21 eV, but from 2.33 to 2.80 eV none does, and only at 2.91 eV do they all. The first polarisation lies at 43° from a and the last nearly perpendicular to the bc plane, 40° apart. In between, the strongest absorption falls back to 0.00 per μm, at 2.50 eV.", "Up to 9 eV, the mean ε₂, smoothed by 0.1 eV, has 5 peaks, of which the lowest in energy and the most prominent are 0.34 at 2.9 eV, 8.4 at 5.2 eV, 4.7 at 6.1 eV and 3.4 at 7.1 eV.", "The mean index rises by 0.0499 from 656 to 486 nm, for an Abbe number of 18.6, which doesn't count, since the crystal absorbs at or near those wavelengths.", "Sunlight (AM1.5G) offers 11.7 mA/cm² above the band gap of 2.14 eV, of which a film 500 nm thick on a mirror, with no reflection at its front, absorbs 3.0. With only the radiative loss of a perfect absorber with that gap, a film's efficiency would be 4.9%. That is as uncertain as the absorption near the edge.", "The shift exceeds the gap that it corrects, so the strength of the absorption near the edge is uncertain. Where that absorption is strong, the index is uncertain too, even at long wavelengths. In a magnet one shift for all transitions is crude, and those within an ion's own shell, which colour many such crystals, are missing. If p, d or f levels of Os form a band edge, spin–orbit coupling mixes them, which can brighten a weak or forbidden transition, though not one that parity forbids, and can shrink the spread between polarisations.", "A weaker band lies below the main absorption, and the onset at 1 per μm may be either's.", "The remaining notes are on the crystal's structure and ground state.", "The crystal lies 11 meV per atom above another structure of this formula, one built by analogy with a form of Rb₄OsO₄, in space group I4/m.", "Without a U, the gap in r²SCAN of a compound with moments on an open d shell can be several times too narrow."]}, "run_times": {"this_property": ["HSE06 single point with band energies (18 atoms, 24 k-points, bands at 5 k-points, spin-polarised): 49 s on 16 vCPUs (AMD EPYC).", "r²SCAN single point with independent-particle optics (18 atoms, 120 k-points, 153 bands, k·p interpolation between the k-points, spin-polarised): 76 s on 16 vCPUs (Intel Xeon).", "r²SCAN single point with independent-particle optics (18 atoms, 120 k-points, 1 k-point for the optics, 36 empty bands, spin-polarised): 30 s on 16 vCPUs (AMD EPYC).", "Together these used 41 vCPU-minutes."]}}